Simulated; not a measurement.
{"series": "On fluorinated monoclinic HfO₂(-111), with 18.3 F per nm², HL hands one L to one Hf atom, and leaves with one of the surface's halogen atoms", "what_changes": "the ligand L", "about": "These values are gathered from the members' own records, and the series may have further members that aren't given here. A pair of members is compared in the methods that have both. The methods disagree on it if two put it in opposite orders, each by more than any stated margin, and it's otherwise too close to tell if one is within that margin. Signs are counted likewise. A percentage is null where the mean size is within the margin. Agreement between methods doesn't show that they're right.", "quantities": [{"quantity": "the barrier from the lowest earlier minimum on the surface to the saddle, in eV", "methods_and_checks": ["A model of a step in thermal atomic layer etching. Materials and reagents are varied systematically, so this pair needn't be a known or workable etch. A star marks what is bound to the surface. Each gas is the one written molecule, though some would condense or form dimers, as those of Al and Ga do strongly. Plane-wave PAW DFT on slabs in the DFT code, with no zero-point terms. A learned potential proposed the structures, r²SCAN+rVV10 converged them, and any other method is a single point on those. This sort missed our check against the temperatures at which chlorosilanes begin to exchange Cl for F on fluoride powders, which tests only an order. Over 14 cases, the path's highest point over the free reagent in r²SCAN+rVV10 put 16 of 22 like pairs (73%) in the measured order, where the mark was 75% and chance gives 50%. No other reagent or sort of surface was tested. Si(CH₃)₄, which doesn't react, lay above SiCl₄ on 5 of the 5 fluorides that have both values, where the mark was 5 of 6. No single step's measured barrier was found. RPBE has no dispersion term, so can put a state that dispersion binds, as it does a large adsorbed molecule, far too high. The methods' agreement is therefore also counted without it. A search with twice the effort and another seed led DFT to a highest saddle or a product over 0.1 eV lower in 8 of 28 repeated cases (by up to 1.19 eV), and to another sort of outcome in 3. On bare oxides alone, it found a lower one in 4 of 7. "], "members": [{"member": "Br", "note": "F* + HBr → Br* + HF. H goes to a bridging F that isn't bonded to that Hf atom. A learned potential found a lower route with no saddle. The path also pulls the metal atom from its site. In r²SCAN+rVV10 this path's own products lie 0.5 eV above the saddle. No path was converged up to one of its minima, so a higher saddle may lie there. Other bonds have also changed by the path's end. In r²SCAN+rVV10 another proposed path, which wasn't followed, has a saddle 0.3 eV lower. It's on the prepared surface, which can rebuild to a lower form. Only a part of the step has a saddle."}, {"member": "CF₃COO", "note": "F* + CF₃COOH → CF₃COO* + HF. H goes to a terminal F that isn't bonded to that Hf atom. Once the gas had left, the ligand moved to another atom. It's on the prepared surface, which can rebuild to a lower form. No saddle was found on its path, and the barrier is unknown."}, {"member": "CH₃COO", "note": "F* + CH₃COOH → CH₃COO* + HF. H goes to a terminal F that isn't bonded to that Hf atom. A learned potential found a lower route with no saddle. Other bonds have also changed by the path's end. In r²SCAN+rVV10 another proposed path, which wasn't followed, has a saddle 1.1 eV lower. Once the gas had left, the ligand moved to another atom. It's on the prepared surface, which can rebuild to a lower form. Its path's highest saddle is another motion's."}, {"member": "Cl", "note": "F* + HCl → Cl* + HF. H goes to a terminal F that isn't bonded to that Hf atom. Once the gas had left, the ligand moved to another atom. It's on the prepared surface, which can rebuild to a lower form. The path rises with no saddle."}, {"member": "HCOO", "note": "F* + HCOOH → HCOO* + HF. H goes to a terminal F of the same Hf atom. In r²SCAN+rVV10 this path's own products lie 0.4 eV above the saddle. It's on the prepared surface, which can rebuild to a lower form. Its path's highest saddle is another motion's."}, {"member": "I", "note": "F* + HI → I* + HF. H goes to a terminal F of the same Hf atom. In r²SCAN+rVV10 another proposed path, which wasn't followed, has a saddle 0.2 eV lower. It's on the prepared surface, which can rebuild to a lower form. Its own record lists a doubt. ", "r²SCAN+rVV10": 0.96, "HSE06-D3(BJ)": 0.89, "rev-vdW-DF2": 1.06, "RPBE": 1.35, "ωB97M-V": 0.95}, {"member": "acac", "note": "F* + Hacac → acac* + HF. acac is acetylacetonate. H goes to a bridging F that isn't bonded to that Hf atom. It's on the prepared surface, which can rebuild to a lower form. No path was found."}, {"member": "hfac", "note": "F* + Hhfac → hfac* + HF. hfac is hexafluoroacetylacetonate. H goes to a terminal F of the same Hf atom. It's on the prepared surface, which can rebuild to a lower form. Its own record lists a doubt. It counts from the gas bound at another site.", "r²SCAN+rVV10": 1.24, "HSE06-D3(BJ)": 1.23, "rev-vdW-DF2": 1.17, "RPBE": 1.29, "ωB97M-V": 1.18}, {"member": "tfac", "note": "F* + Htfac → tfac* + HF. tfac is trifluoroacetylacetonate. H goes to a terminal F of the same Hf atom. It's on the prepared surface, which can rebuild to a lower form. Its own record lists a doubt. It counts from the gas bound at another site. ", "r²SCAN+rVV10": 1.41, "HSE06-D3(BJ)": 1.35, "rev-vdW-DF2": 1.31, "RPBE": 1.4, "ωB97M-V": 1.34}], "agreement": {"margin": 0.03, "all methods but RPBE": {"on_each_member's_sign": {"agree": 3, "disagree": 0}, "on_each_pair's_order": {"agree": 3, "disagree": 0}}, "all methods": {"on_each_member's_sign": {"agree": 3, "disagree": 0}, "on_each_pair's_order": {"agree": 2, "disagree": 1}}, "HSE06-D3(BJ) against r²SCAN+rVV10": {"on_each_member's_sign": {"agree": 3, "disagree": 0}, "on_each_pair's_order": {"agree": 3, "disagree": 0}, "mean_difference": -0.0467, "mean_absolute_difference_as_percent_of_the_mean_size": 3.9, "mean_absolute_difference_in_changes_between_members_as_percent_of_their_mean_size": 13.3}, "rev-vdW-DF2 against r²SCAN+rVV10": {"on_each_member's_sign": {"agree": 3, "disagree": 0}, "on_each_pair's_order": {"agree": 3, "disagree": 0}, "mean_difference": -0.0233, "mean_absolute_difference_as_percent_of_the_mean_size": 7.5, "mean_absolute_difference_in_changes_between_members_as_percent_of_their_mean_size": 44.4}, "ωB97M-V against r²SCAN+rVV10": {"on_each_member's_sign": {"agree": 3, "disagree": 0}, "on_each_pair's_order": {"agree": 3, "disagree": 0}, "mean_difference": -0.0467, "mean_absolute_difference_as_percent_of_the_mean_size": 3.9, "mean_absolute_difference_in_changes_between_members_as_percent_of_their_mean_size": 13.3}, "RPBE against r²SCAN+rVV10": {"on_each_member's_sign": {"agree": 3, "disagree": 0}, "on_each_pair's_order": {"agree": 2, "disagree": 1}, "mean_difference": 0.143, "mean_absolute_difference_as_percent_of_the_mean_size": 12.5, "mean_absolute_difference_in_changes_between_members_as_percent_of_their_mean_size": 88.9}}}, {"quantity": "the largest rise on the whole way from the reactants to the products, any desorption included, in eV", "methods_and_checks": ["A model of a step in thermal atomic layer etching. Materials and reagents are varied systematically, so this pair needn't be a known or workable etch. A star marks what is bound to the surface. Each gas is the one written molecule, though some would condense or form dimers, as those of Al and Ga do strongly. Plane-wave PAW DFT on slabs in the DFT code, with no zero-point terms. A learned potential proposed the structures, r²SCAN+rVV10 converged them, and any other method is a single point on those. This sort missed our check against the temperatures at which chlorosilanes begin to exchange Cl for F on fluoride powders, which tests only an order. Over 14 cases, the path's highest point over the free reagent in r²SCAN+rVV10 put 16 of 22 like pairs (73%) in the measured order, where the mark was 75% and chance gives 50%. No other reagent or sort of surface was tested. Si(CH₃)₄, which doesn't react, lay above SiCl₄ on 5 of the 5 fluorides that have both values, where the mark was 5 of 6. No single step's measured barrier was found. RPBE has no dispersion term, so can put a state that dispersion binds, as it does a large adsorbed molecule, far too high. The methods' agreement is therefore also counted without it. A search with twice the effort and another seed led DFT to a highest saddle or a product over 0.1 eV lower in 8 of 28 repeated cases (by up to 1.19 eV), and to another sort of outcome in 3. On bare oxides alone, it found a lower one in 4 of 7. "], "members": [{"member": "Br", "note": "F* + HBr → Br* + HF. H goes to a bridging F that isn't bonded to that Hf atom. A learned potential found a lower route with no saddle. The path also pulls the metal atom from its site. In r²SCAN+rVV10 this path's own products lie 0.5 eV above the saddle. No path was converged up to one of its minima, so a higher saddle may lie there. Other bonds have also changed by the path's end. In r²SCAN+rVV10 another proposed path, which wasn't followed, has a saddle 0.3 eV lower. It's on the prepared surface, which can rebuild to a lower form. Its path ends far above the lowest product."}, {"member": "CF₃COO", "note": "F* + CF₃COOH → CF₃COO* + HF. H goes to a terminal F that isn't bonded to that Hf atom. Once the gas had left, the ligand moved to another atom. It's on the prepared surface, which can rebuild to a lower form. No saddle was found on its path, and the barrier is unknown."}, {"member": "CH₃COO", "note": "F* + CH₃COOH → CH₃COO* + HF. H goes to a terminal F that isn't bonded to that Hf atom. A learned potential found a lower route with no saddle. Other bonds have also changed by the path's end. In r²SCAN+rVV10 another proposed path, which wasn't followed, has a saddle 1.1 eV lower. Once the gas had left, the ligand moved to another atom. It's on the prepared surface, which can rebuild to a lower form. Its path's highest saddle is another motion's."}, {"member": "Cl", "note": "F* + HCl → Cl* + HF. H goes to a terminal F that isn't bonded to that Hf atom. Once the gas had left, the ligand moved to another atom. The path was followed only to where the leaving halogen is still bonded to the surface, so a saddle may follow, and the rise may be larger. It's on the prepared surface, which can rebuild to a lower form. No saddle was found on its path. Its own record lists a doubt.", "r²SCAN+rVV10": 0.86, "HSE06-D3(BJ)": 0.68, "rev-vdW-DF2": 0.73, "RPBE": 0.64, "ωB97M-V": 0.77}, {"member": "HCOO", "note": "F* + HCOOH → HCOO* + HF. H goes to a terminal F of the same Hf atom. In r²SCAN+rVV10 this path's own products lie 0.4 eV above the saddle. It's on the prepared surface, which can rebuild to a lower form. Its path ends far above the lowest product."}, {"member": "I", "note": "F* + HI → I* + HF. H goes to a terminal F of the same Hf atom. In r²SCAN+rVV10 another proposed path, which wasn't followed, has a saddle 0.2 eV lower. It's on the prepared surface, which can rebuild to a lower form. Its own record lists a doubt. ", "r²SCAN+rVV10": 1.03, "HSE06-D3(BJ)": 0.89, "rev-vdW-DF2": 1.06, "RPBE": 1.63, "ωB97M-V": 1.0}, {"member": "acac", "note": "F* + Hacac → acac* + HF. acac is acetylacetonate. H goes to a bridging F that isn't bonded to that Hf atom. It's on the prepared surface, which can rebuild to a lower form. No path was found."}, {"member": "hfac", "note": "F* + Hhfac → hfac* + HF. hfac is hexafluoroacetylacetonate. H goes to a terminal F of the same Hf atom. A rearrangement probably hides the desorption's cost, so it may be far too low. It's on the prepared surface, which can rebuild to a lower form. Its own record lists a doubt. It counts from the gas bound at another site.", "r²SCAN+rVV10": 1.24, "HSE06-D3(BJ)": 1.23, "rev-vdW-DF2": 1.17, "RPBE": 2.02, "ωB97M-V": 1.18}, {"member": "tfac", "note": "F* + Htfac → tfac* + HF. tfac is trifluoroacetylacetonate. H goes to a terminal F of the same Hf atom. It's on the prepared surface, which can rebuild to a lower form. Its own record lists a doubt. It counts from the gas bound at another site. ", "r²SCAN+rVV10": 1.41, "HSE06-D3(BJ)": 1.35, "rev-vdW-DF2": 1.31, "RPBE": 1.93, "ωB97M-V": 1.34}], "agreement": {"margin": 0.03, "all methods but RPBE": {"on_each_member's_sign": {"agree": 4, "disagree": 0}, "on_each_pair's_order": {"agree": 6, "disagree": 0}}, "all methods": {"on_each_member's_sign": {"agree": 4, "disagree": 0}, "on_each_pair's_order": {"agree": 5, "disagree": 1}}, "HSE06-D3(BJ) against r²SCAN+rVV10": {"on_each_member's_sign": {"agree": 4, "disagree": 0}, "on_each_pair's_order": {"agree": 6, "disagree": 0}, "mean_difference": -0.0975, "mean_absolute_difference_as_percent_of_the_mean_size": 8.6, "mean_absolute_difference_in_changes_between_members_as_percent_of_their_mean_size": 31.7}, "rev-vdW-DF2 against r²SCAN+rVV10": {"on_each_member's_sign": {"agree": 4, "disagree": 0}, "on_each_pair's_order": {"agree": 6, "disagree": 0}, "mean_difference": -0.0675, "mean_absolute_difference_as_percent_of_the_mean_size": 7.3, "mean_absolute_difference_in_changes_between_members_as_percent_of_their_mean_size": 27.4}, "ωB97M-V against r²SCAN+rVV10": {"on_each_member's_sign": {"agree": 4, "disagree": 0}, "on_each_pair's_order": {"agree": 6, "disagree": 0}, "mean_difference": -0.0625, "mean_absolute_difference_as_percent_of_the_mean_size": 5.5, "mean_absolute_difference_in_changes_between_members_as_percent_of_their_mean_size": 10.2}, "RPBE against r²SCAN+rVV10": {"on_each_member's_sign": {"agree": 4, "disagree": 0}, "on_each_pair's_order": {"agree": 5, "disagree": 1}, "mean_difference": 0.42, "mean_absolute_difference_as_percent_of_the_mean_size": 46.7, "mean_absolute_difference_in_changes_between_members_as_percent_of_their_mean_size": 165.6}}}, {"quantity": "the saddle's energy from the gas, in eV", "methods_and_checks": ["A model of a step in thermal atomic layer etching. Materials and reagents are varied systematically, so this pair needn't be a known or workable etch. A star marks what is bound to the surface. Each gas is the one written molecule, though some would condense or form dimers, as those of Al and Ga do strongly. Plane-wave PAW DFT on slabs in the DFT code, with no zero-point terms. A learned potential proposed the structures, r²SCAN+rVV10 converged them, and any other method is a single point on those. This sort missed our check against the temperatures at which chlorosilanes begin to exchange Cl for F on fluoride powders, which tests only an order. Over 14 cases, the path's highest point over the free reagent in r²SCAN+rVV10 put 16 of 22 like pairs (73%) in the measured order, where the mark was 75% and chance gives 50%. No other reagent or sort of surface was tested. Si(CH₃)₄, which doesn't react, lay above SiCl₄ on 5 of the 5 fluorides that have both values, where the mark was 5 of 6. No single step's measured barrier was found. RPBE has no dispersion term, so can put a state that dispersion binds, as it does a large adsorbed molecule, far too high. The methods' agreement is therefore also counted without it. A search with twice the effort and another seed led DFT to a highest saddle or a product over 0.1 eV lower in 8 of 28 repeated cases (by up to 1.19 eV), and to another sort of outcome in 3. On bare oxides alone, it found a lower one in 4 of 7. "], "members": [{"member": "Br", "note": "F* + HBr → Br* + HF. H goes to a bridging F that isn't bonded to that Hf atom. A learned potential found a lower route with no saddle. The path also pulls the metal atom from its site. In r²SCAN+rVV10 this path's own products lie 0.5 eV above the saddle. No path was converged up to one of its minima, so a higher saddle may lie there. Other bonds have also changed by the path's end. In r²SCAN+rVV10 another proposed path, which wasn't followed, has a saddle 0.3 eV lower. It's on the prepared surface, which can rebuild to a lower form. Only a part of the step has a saddle."}, {"member": "CF₃COO", "note": "F* + CF₃COOH → CF₃COO* + HF. H goes to a terminal F that isn't bonded to that Hf atom. Once the gas had left, the ligand moved to another atom. It's on the prepared surface, which can rebuild to a lower form. No saddle was found on its path, and the barrier is unknown."}, {"member": "CH₃COO", "note": "F* + CH₃COOH → CH₃COO* + HF. H goes to a terminal F that isn't bonded to that Hf atom. A learned potential found a lower route with no saddle. Other bonds have also changed by the path's end. In r²SCAN+rVV10 another proposed path, which wasn't followed, has a saddle 1.1 eV lower. Once the gas had left, the ligand moved to another atom. It's on the prepared surface, which can rebuild to a lower form. Its path's highest saddle is another motion's."}, {"member": "Cl", "note": "F* + HCl → Cl* + HF. H goes to a terminal F that isn't bonded to that Hf atom. Once the gas had left, the ligand moved to another atom. It's on the prepared surface, which can rebuild to a lower form. The path rises with no saddle."}, {"member": "HCOO", "note": "F* + HCOOH → HCOO* + HF. H goes to a terminal F of the same Hf atom. In r²SCAN+rVV10 this path's own products lie 0.4 eV above the saddle. It's on the prepared surface, which can rebuild to a lower form. Its path's highest saddle is another motion's."}, {"member": "I", "note": "F* + HI → I* + HF. H goes to a terminal F of the same Hf atom. In r²SCAN+rVV10 another proposed path, which wasn't followed, has a saddle 0.2 eV lower. It's on the prepared surface, which can rebuild to a lower form. Its own record lists a doubt. ", "r²SCAN+rVV10": 0.58, "HSE06-D3(BJ)": 0.43, "rev-vdW-DF2": 0.79, "RPBE": 1.63, "ωB97M-V": 0.54}, {"member": "acac", "note": "F* + Hacac → acac* + HF. acac is acetylacetonate. H goes to a bridging F that isn't bonded to that Hf atom. It's on the prepared surface, which can rebuild to a lower form. No path was found."}, {"member": "hfac", "note": "F* + Hhfac → hfac* + HF. hfac is hexafluoroacetylacetonate. H goes to a terminal F of the same Hf atom. It's on the prepared surface, which can rebuild to a lower form. Its own record lists a doubt.", "r²SCAN+rVV10": 0.33, "HSE06-D3(BJ)": 0.44, "rev-vdW-DF2": 0.61, "RPBE": 2.02, "ωB97M-V": 0.29}, {"member": "tfac", "note": "F* + Htfac → tfac* + HF. tfac is trifluoroacetylacetonate. H goes to a terminal F of the same Hf atom. It's on the prepared surface, which can rebuild to a lower form. Its own record lists a doubt.", "r²SCAN+rVV10": 0.3, "HSE06-D3(BJ)": 0.32, "rev-vdW-DF2": 0.54, "RPBE": 1.93, "ωB97M-V": 0.19}], "agreement": {"margin": 0.03, "all methods but RPBE": {"on_each_member's_sign": {"agree": 3, "disagree": 0}, "on_each_pair's_order": {"agree": 1, "disagree": 0, "too_close_to_tell": 2}}, "all methods": {"on_each_member's_sign": {"agree": 3, "disagree": 0}, "on_each_pair's_order": {"agree": 0, "disagree": 2, "too_close_to_tell": 1}}, "HSE06-D3(BJ) against r²SCAN+rVV10": {"on_each_member's_sign": {"agree": 3, "disagree": 0}, "on_each_pair's_order": {"agree": 1, "disagree": 0, "too_close_to_tell": 2}, "mean_difference": -0.00667, "mean_absolute_difference_as_percent_of_the_mean_size": 23.1, "mean_absolute_difference_in_changes_between_members_as_percent_of_their_mean_size": 92.9}, "rev-vdW-DF2 against r²SCAN+rVV10": {"on_each_member's_sign": {"agree": 3, "disagree": 0}, "on_each_pair's_order": {"agree": 2, "disagree": 0, "too_close_to_tell": 1}, "mean_difference": 0.243, "mean_absolute_difference_as_percent_of_the_mean_size": 60.3, "mean_absolute_difference_in_changes_between_members_as_percent_of_their_mean_size": 25.0}, "ωB97M-V against r²SCAN+rVV10": {"on_each_member's_sign": {"agree": 3, "disagree": 0}, "on_each_pair's_order": {"agree": 2, "disagree": 0, "too_close_to_tell": 1}, "mean_difference": -0.0633, "mean_absolute_difference_as_percent_of_the_mean_size": 15.7, "mean_absolute_difference_in_changes_between_members_as_percent_of_their_mean_size": 25.0}, "RPBE against r²SCAN+rVV10": {"on_each_member's_sign": {"agree": 3, "disagree": 0}, "on_each_pair's_order": {"agree": 0, "disagree": 2, "too_close_to_tell": 1}, "mean_difference": 1.46, "mean_absolute_difference_as_percent_of_the_mean_size": 361.2, "mean_absolute_difference_in_changes_between_members_as_percent_of_their_mean_size": 228.6}}}, {"quantity": "the adsorption energy, in eV", "methods_and_checks": ["A model of a step in thermal atomic layer etching. Materials and reagents are varied systematically, so this pair needn't be a known or workable etch. A star marks what is bound to the surface. Each gas is the one written molecule, though some would condense or form dimers, as those of Al and Ga do strongly. Plane-wave PAW DFT on slabs in the DFT code, with no zero-point terms. A learned potential proposed the structures, r²SCAN+rVV10 converged them, and any other method is a single point on those. This sort missed our check against the temperatures at which chlorosilanes begin to exchange Cl for F on fluoride powders, which tests only an order. Over 14 cases, the path's highest point over the free reagent in r²SCAN+rVV10 put 16 of 22 like pairs (73%) in the measured order, where the mark was 75% and chance gives 50%. No other reagent or sort of surface was tested. Si(CH₃)₄, which doesn't react, lay above SiCl₄ on 5 of the 5 fluorides that have both values, where the mark was 5 of 6. No single step's measured barrier was found. RPBE has no dispersion term, so can put a state that dispersion binds, as it does a large adsorbed molecule, far too high. The methods' agreement is therefore also counted without it. A search with twice the effort and another seed led DFT to a highest saddle or a product over 0.1 eV lower in 8 of 28 repeated cases (by up to 1.19 eV), and to another sort of outcome in 3. On bare oxides alone, it found a lower one in 4 of 7. "], "members": [{"member": "Br", "note": "F* + HBr → Br* + HF. It's on the prepared surface, which can rebuild to a lower form. Its own record lists a doubt.", "r²SCAN+rVV10": -0.37, "HSE06-D3(BJ)": -0.39, "rev-vdW-DF2": -0.25, "RPBE": 0.28, "ωB97M-V": -0.39}, {"member": "CF₃COO", "note": "F* + CF₃COOH → CF₃COO* + HF. Once the gas had left, the ligand moved to another atom. It's on the prepared surface, which can rebuild to a lower form. Its own record lists a doubt.", "r²SCAN+rVV10": -1.24, "HSE06-D3(BJ)": -1.17, "rev-vdW-DF2": -0.97, "RPBE": -0.01, "ωB97M-V": -1.21}, {"member": "CH₃COO", "note": "F* + CH₃COOH → CH₃COO* + HF. Once the gas had left, the ligand moved to another atom. It's on the prepared surface, which can rebuild to a lower form. Its own record lists a doubt.", "r²SCAN+rVV10": -1.5, "HSE06-D3(BJ)": -1.49, "rev-vdW-DF2": -1.23, "RPBE": -0.3, "ωB97M-V": -1.49}, {"member": "Cl", "note": "F* + HCl → Cl* + HF. Once the gas had left, the ligand moved to another atom. It's on the prepared surface, which can rebuild to a lower form. Its own record lists a doubt.", "r²SCAN+rVV10": -0.4, "HSE06-D3(BJ)": -0.42, "rev-vdW-DF2": -0.28, "RPBE": 0.25, "ωB97M-V": -0.36}, {"member": "HCOO", "note": "F* + HCOOH → HCOO* + HF. It's on the prepared surface, which can rebuild to a lower form. Its own record lists a doubt.", "r²SCAN+rVV10": -1.29, "HSE06-D3(BJ)": -1.25, "rev-vdW-DF2": -1.04, "RPBE": -0.2, "ωB97M-V": -1.28}, {"member": "I", "note": "F* + HI → I* + HF. It's on the prepared surface, which can rebuild to a lower form. Its own record lists a doubt.", "r²SCAN+rVV10": -0.38, "HSE06-D3(BJ)": -0.46, "rev-vdW-DF2": -0.27, "RPBE": 0.28, "ωB97M-V": -0.41}, {"member": "acac", "note": "F* + Hacac → acac* + HF. acac is acetylacetonate. It's on the prepared surface, which can rebuild to a lower form. Its own record lists a doubt.", "r²SCAN+rVV10": -1.44, "HSE06-D3(BJ)": -1.48, "rev-vdW-DF2": -1.15, "RPBE": 0.11, "ωB97M-V": -1.52}, {"member": "hfac", "note": "F* + Hhfac → hfac* + HF. hfac is hexafluoroacetylacetonate. It's on the prepared surface, which can rebuild to a lower form. Its own record lists a doubt.", "r²SCAN+rVV10": -0.92, "HSE06-D3(BJ)": -0.79, "rev-vdW-DF2": -0.56, "RPBE": 0.72, "ωB97M-V": -0.89}, {"member": "tfac", "note": "F* + Htfac → tfac* + HF. tfac is trifluoroacetylacetonate. It's on the prepared surface, which can rebuild to a lower form. Its own record lists a doubt. ", "r²SCAN+rVV10": -1.11, "HSE06-D3(BJ)": -1.03, "rev-vdW-DF2": -0.77, "RPBE": 0.53, "ωB97M-V": -1.15}], "agreement": {"margin": 0.03, "all methods but RPBE": {"on_each_member's_sign": {"agree": 9, "disagree": 0}, "on_each_pair's_order": {"agree": 32, "disagree": 0, "too_close_to_tell": 4}}, "all methods": {"on_each_member's_sign": {"agree": 2, "disagree": 6, "too_close_to_tell": 1}, "on_each_pair's_order": {"agree": 24, "disagree": 8, "too_close_to_tell": 4}}, "HSE06-D3(BJ) against r²SCAN+rVV10": {"on_each_member's_sign": {"agree": 9, "disagree": 0}, "on_each_pair's_order": {"agree": 32, "disagree": 0, "too_close_to_tell": 4}, "mean_difference": 0.0189, "mean_absolute_difference_as_percent_of_the_mean_size": 5.7, "mean_absolute_difference_in_changes_between_members_as_percent_of_their_mean_size": 14.7}, "rev-vdW-DF2 against r²SCAN+rVV10": {"on_each_member's_sign": {"agree": 9, "disagree": 0}, "on_each_pair's_order": {"agree": 33, "disagree": 0, "too_close_to_tell": 3}, "mean_difference": 0.237, "mean_absolute_difference_as_percent_of_the_mean_size": 24.6, "mean_absolute_difference_in_changes_between_members_as_percent_of_their_mean_size": 20.6}, "ωB97M-V against r²SCAN+rVV10": {"on_each_member's_sign": {"agree": 9, "disagree": 0}, "on_each_pair's_order": {"agree": 32, "disagree": 0, "too_close_to_tell": 4}, "mean_difference": -0.00556, "mean_absolute_difference_as_percent_of_the_mean_size": 3.4, "mean_absolute_difference_in_changes_between_members_as_percent_of_their_mean_size": 8.6}, "RPBE against r²SCAN+rVV10": {"on_each_member's_sign": {"agree": 2, "disagree": 6, "too_close_to_tell": 1}, "on_each_pair's_order": {"agree": 25, "disagree": 8, "too_close_to_tell": 3}, "mean_difference": 1.15, "mean_absolute_difference_as_percent_of_the_mean_size": 119.2, "mean_absolute_difference_in_changes_between_members_as_percent_of_their_mean_size": 90.3}}}, {"quantity": "the reaction energy, in eV", "methods_and_checks": ["A model of a step in thermal atomic layer etching. Materials and reagents are varied systematically, so this pair needn't be a known or workable etch. A star marks what is bound to the surface. Each gas is the one written molecule, though some would condense or form dimers, as those of Al and Ga do strongly. Plane-wave PAW DFT on slabs in the DFT code, with no zero-point terms. A learned potential proposed the structures, r²SCAN+rVV10 converged them, and any other method is a single point on those. This sort missed our check against the temperatures at which chlorosilanes begin to exchange Cl for F on fluoride powders, which tests only an order. Over 14 cases, the path's highest point over the free reagent in r²SCAN+rVV10 put 16 of 22 like pairs (73%) in the measured order, where the mark was 75% and chance gives 50%. No other reagent or sort of surface was tested. Si(CH₃)₄, which doesn't react, lay above SiCl₄ on 5 of the 5 fluorides that have both values, where the mark was 5 of 6. No single step's measured barrier was found. RPBE has no dispersion term, so can put a state that dispersion binds, as it does a large adsorbed molecule, far too high. The methods' agreement is therefore also counted without it. A search with twice the effort and another seed led DFT to a highest saddle or a product over 0.1 eV lower in 8 of 28 repeated cases (by up to 1.19 eV), and to another sort of outcome in 3. On bare oxides alone, it found a lower one in 4 of 7. "], "members": [{"member": "Br", "note": "F* + HBr → Br* + HF. It's on the prepared surface, which can rebuild to a lower form. The surface after is in the lowest form that was found with the ligand on that atom, and not the path's own. r²SCAN+rVV10 chose that product, and in RPBE the path's own is lower. Its own record lists a doubt.", "r²SCAN+rVV10": 0.47, "rev-vdW-DF2": 0.47, "RPBE": 0.65, "HSE06-D3(BJ)": 0.27, "ωB97M-V": 0.42}, {"member": "CF₃COO", "note": "F* + CF₃COOH → CF₃COO* + HF. Once the gas had left, the ligand moved to another atom. A first search with the ligand held on the reacting atom put it 0.2 eV higher in r²SCAN+rVV10. It's on the prepared surface, which can rebuild to a lower form. Its own record lists a doubt.", "r²SCAN+rVV10": -0.37, "HSE06-D3(BJ)": -0.42, "rev-vdW-DF2": -0.21, "RPBE": 0.51, "ωB97M-V": -0.44}, {"member": "CH₃COO", "note": "F* + CH₃COOH → CH₃COO* + HF. Once the gas had left, the ligand moved to another atom. A first search with the ligand held on the reacting atom put it 0.3 eV higher in r²SCAN+rVV10. It's on the prepared surface, which can rebuild to a lower form. Its own record lists a doubt.", "r²SCAN+rVV10": -0.63, "HSE06-D3(BJ)": -0.75, "rev-vdW-DF2": -0.49, "RPBE": 0.22, "ωB97M-V": -0.7}, {"member": "Cl", "note": "F* + HCl → Cl* + HF. Once the gas had left, the ligand moved to another atom. It's on the prepared surface, which can rebuild to a lower form. Its own record lists a doubt. ", "r²SCAN+rVV10": 0.46, "HSE06-D3(BJ)": 0.26, "rev-vdW-DF2": 0.45, "RPBE": 0.64, "ωB97M-V": 0.41}, {"member": "HCOO", "note": "F* + HCOOH → HCOO* + HF. It's on the prepared surface, which can rebuild to a lower form. The surface after is in the lowest form that was found with the ligand on that atom, and not the path's own. Its own record lists a doubt.", "r²SCAN+rVV10": -0.32, "rev-vdW-DF2": -0.28, "RPBE": -0.06, "HSE06-D3(BJ)": -0.4, "ωB97M-V": -0.35}, {"member": "I", "note": "F* + HI → I* + HF. It's on the prepared surface, which can rebuild to a lower form. Its own record lists a doubt.", "r²SCAN+rVV10": 0.66, "HSE06-D3(BJ)": 0.38, "rev-vdW-DF2": 0.65, "RPBE": 0.86, "ωB97M-V": 0.6}, {"member": "acac", "note": "F* + Hacac → acac* + HF. acac is acetylacetonate. It's on the prepared surface, which can rebuild to a lower form. Its own record lists a doubt.", "r²SCAN+rVV10": -0.54, "HSE06-D3(BJ)": -0.63, "rev-vdW-DF2": -0.31, "RPBE": 0.92, "ωB97M-V": -0.74}, {"member": "hfac", "note": "F* + Hhfac → hfac* + HF. hfac is hexafluoroacetylacetonate. It's on the prepared surface, which can rebuild to a lower form. Its own record lists a doubt.", "r²SCAN+rVV10": -0.2, "HSE06-D3(BJ)": -0.22, "rev-vdW-DF2": 0.06, "RPBE": 1.16, "ωB97M-V": -0.29}, {"member": "tfac", "note": "F* + Htfac → tfac* + HF. tfac is trifluoroacetylacetonate. It's on the prepared surface, which can rebuild to a lower form. Its own record lists a doubt.", "r²SCAN+rVV10": -0.29, "HSE06-D3(BJ)": -0.39, "rev-vdW-DF2": -0.06, "RPBE": 1.01, "ωB97M-V": -0.44}], "agreement": {"margin": 0.03, "all methods but RPBE": {"on_each_member's_sign": {"agree": 8, "disagree": 1}, "on_each_pair's_order": {"agree": 30, "disagree": 3, "too_close_to_tell": 3}}, "all methods": {"on_each_member's_sign": {"agree": 4, "disagree": 5}, "on_each_pair's_order": {"agree": 19, "disagree": 15, "too_close_to_tell": 2}}, "rev-vdW-DF2 against r²SCAN+rVV10": {"on_each_member's_sign": {"agree": 8, "disagree": 1}, "on_each_pair's_order": {"agree": 32, "disagree": 1, "too_close_to_tell": 3}, "mean_difference": 0.116, "mean_absolute_difference_as_percent_of_the_mean_size": 27.4, "mean_absolute_difference_in_changes_between_members_as_percent_of_their_mean_size": 23.9}, "HSE06-D3(BJ) against r²SCAN+rVV10": {"on_each_member's_sign": {"agree": 9, "disagree": 0}, "on_each_pair's_order": {"agree": 32, "disagree": 0, "too_close_to_tell": 4}, "mean_difference": -0.127, "mean_absolute_difference_as_percent_of_the_mean_size": 28.9, "mean_absolute_difference_in_changes_between_members_as_percent_of_their_mean_size": 17.7}, "ωB97M-V against r²SCAN+rVV10": {"on_each_member's_sign": {"agree": 9, "disagree": 0}, "on_each_pair's_order": {"agree": 32, "disagree": 1, "too_close_to_tell": 3}, "mean_difference": -0.0856, "mean_absolute_difference_as_percent_of_the_mean_size": 19.5, "mean_absolute_difference_in_changes_between_members_as_percent_of_their_mean_size": 10.7}, "RPBE against r²SCAN+rVV10": {"on_each_member's_sign": {"agree": 4, "disagree": 5}, "on_each_pair's_order": {"agree": 21, "disagree": 13, "too_close_to_tell": 2}, "mean_difference": 0.741, "mean_absolute_difference_as_percent_of_the_mean_size": 169.3, "mean_absolute_difference_in_changes_between_members_as_percent_of_their_mean_size": 115.1}}}]}